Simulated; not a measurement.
{"formula": "HfPd2Zn3", "space_group": "P4mm", "property": "plasma frequency and Fermi velocity", "method": {"name": "r²SCAN", "program": "The DFT code and BoltzTraP2 26.3.1", "known_error": "In our tests on 28 metals, its plasma frequencies missed the measured ones by 13% in the median and were mostly too high, most of all in the magnets Fe and FeSn, at 1.7 and 2.6 times the measured."}, "notes": ["BoltzTraP2 interpolated the bands from 216 irreducible k-points. The sums over the Fermi surface are at 300 K, without spin–orbit coupling. The plasma frequency is Drude's, unscreened. All electrons are taken to have one mean free path λ, which isn't calculated. Correlations that make electrons heavier are left out.", "These are the figures of the magnetic order that is given, and can change much with that order.", "The remaining notes are on the crystal's structure and ground state.", "r²SCAN can give a metal moments that are too large, or that the real one lacks, and can choose the wrong order."], "caution": "The crystal's structure or ground state is in some doubt; see the notes after the results.", "structure": {"cell": {"a": 3.201, "c": 8.98}, "sites": [["Hf", "1a", 0, 0, 0], ["Pd", "1a", 0, 0, 0.3489], ["Pd", "1b", 0.5, 0.5, 0.8131], ["Zn", "1a", 0, 0, 0.6566], ["Zn", "1b", 0.5, 0.5, 0.1967], ["Zn", "1b", 0.5, 0.5, 0.5002]], "relaxed_in": "r²SCAN", "starting_structure": "a calculated one from the Open Quantum Materials Database"}, "values": {"plasma_frequency_eV": 4.85, "rms_fermi_velocity_1e5_m_per_s": 5.6, "resistivity_times_mean_free_path_1e-16_ohm_m2": 12.7, "lowest_plasma_frequency_eV": 3.87, "highest_plasma_frequency_eV": 5.27, "resistivity_times_mean_free_path_along_best_axis_1e-16_ohm_m2": 10.6, "resistivity_times_mean_free_path_along_worst_axis_1e-16_ohm_m2": 20.7, "spin_polarisation_of_current_percent": -14}, "ground_state": {"method": "r²SCAN", "program": "dft", "energy_above_hull_meV_per_atom": 86, "magnetic_order": "ferromagnetic", "kind_of_order_is_decided_in_this_method": false}, "notes_on_the_results": {"notes": ["The plasma frequency is 5.27 eV in the ab plane and 3.87 along c, with a root mean square of 4.85.", "The resistivity times λ is 10.6 × 10⁻¹⁶ Ω m² in the ab plane and 20.7 along c, with a harmonic mean of 12.7.", "The mean plasma frequency is 3.18 eV for the majority spin and 3.66 eV for the minority spin, which add in squares. In these sums the two spins have 0.22 and 0.22 states per eV and atom, with root-mean-square velocities of 5.20 and 5.97 × 10⁵ m/s. With one relaxation time, the current's spin polarisation is 14%, in favour of the minority spin.", "The remaining notes are on the crystal's structure and ground state.", "The magnetic order is undecided, since the lowest states are too close to rank with confidence."]}, "run_times": {"this_property": ["r²SCAN single point with band energies (6 atoms, 968 k-points, bands at 90 k-points, spin-polarised): 50 s on 4 vCPUs (Intel Xeon).", "r²SCAN single point with band energies, 2 runs (6 atoms, 968 k-points, spin-polarised): 41 s (bands at 216 k-points) and 53 s (bands at 320 k-points) on 16 vCPUs (Intel Xeon).", "BoltzTraP2, band interpolation and Boltzmann transport, 2 runs (6 atoms, 9 bands): 12 s (90 irreducible k-points) and 12 s (216 irreducible k-points) on 4 vCPUs (Intel Xeon).", "Together these used 30 vCPU-minutes."]}}